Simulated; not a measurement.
{"formula": "Y5Si3H", "space_group": "P6_3/mcm", "property": "relaxed structure and formation energy", "method": {"name": "r²SCAN", "program": "dft", "known_error": "On alloys and other crystals with few anions or none in our tests, it missed measured formation enthalpies by 0.05 eV per atom and volumes by 1.5% on average. Its competing phases and elements may have used one too. Put on one zero, their energies agreed within 0.13 meV per atom in nine of ten, but about one magnetic run in fifty ended in another state."}, "notes": ["A learned potential took the relaxation's first steps, and DFT finished it. No distortion of lower symmetry was looked for, except any that an order of spins or orbitals brings, so the crystal may be unstable against one.", "The hull is built from a list of measured and predicted phases of these elements, in the same method. Most of those were relaxed by a learned potential and then loosely by DFT, which in a few left the potential's cell as it was.", "In our tests the cohesive energies of 22 transition metals missed by 0.4 eV per atom on average, and a compound carries its elements' errors in proportion.", "The states at the Fermi level are averaged over about 0.1 eV.", "A label such as Y1 counts that element's sites, in the structure's order.", "The formation energy is relative to hcp Y (ferromagnetic in r²SCAN, unlike the real metal; the moments lower it by about 40 meV per atom), diamond Si and H₂ molecules.", "Our list of phases has no other structure of this formula, so none was compared."], "structure": {"cell": {"a": 8.472, "c": 6.263}, "sites": [["Y", "4d", "1/3", "2/3", 0], ["Y", "6g", 0.2509, 0, 0.25], ["Si", "6g", 0.6128, 0, 0.25], ["H", "2b", 0, 0, 0]], "relaxed_in": "r²SCAN", "before_relaxation": {"source": "a calculated one from the Materials Project", "space_group": "P6_3/mcm", "cell": {"a": 8.475, "c": 6.248}, "sites": [["Y", "4d", "1/3", "2/3", 0], ["Y", "6g", 0.2501, 0, 0.25], ["Si", "6g", 0.6112, 0, 0.25], ["H", "2b", 0, 0, 0]]}}, "values": {"formation_energy_eV_per_atom": -0.8, "energy_above_hull_meV_per_atom": 6, "cohesive_energy_eV_per_atom": 4.9, "band_gap_eV": 0.0, "states_at_fermi_level_per_eV_per_atom": 0.47, "unenhanced_sommerfeld_coefficient_mJ_per_K2_per_mol_of_atoms": 1.11, "density_g_per_cm3": 4.52, "volume_Å3_per_atom": 21.63, "magnetic_order": "none", "dimensions_of_bonding": 3, "is_polar": false, "nearest_neighbours_Å": {"Y–H": 2.64, "Y–Si": 2.88}, "neighbours": {"Y1": "6 Si at 3.06 Å and 8 Y (2 at 3.13 and 6 at 3.59 Å)", "Y2": "2 H at 2.64 Å, 5 Si (2 at 2.88, 1 at 3.07 and 2 at 3.34 Å) and 10 Y (4 at 3.59, 2 at 3.68 and 4 at 3.78 Å)", "Si": "9 Y at 2.88 to 3.34 Å", "H": "6 Y at 2.64 Å [HY₆ octahedron]"}, "shortest_distances_of_other_pairs_Å": {"Si–Si": 3.67}, "lowest_mixture_of_other_formulas": [{"formula": "Y5Si3", "space_group": "P6_3/mcm", "share_of_atoms": 0.667, "formation_energy_eV_per_atom": -0.784, "structure_is_from": "the Materials Project"}, {"formula": "YH2", "space_group": "Fm-3m", "share_of_atoms": 0.167, "formation_energy_eV_per_atom": -0.799, "structure_is_from": "the Materials Project"}, {"formula": "YSi", "space_group": "Cmcm", "share_of_atoms": 0.167, "formation_energy_eV_per_atom": -0.9, "structure_is_from": "the Materials Project"}], "energy_above_that_mixture_meV_per_atom": 6}, "notes_on_the_results": {"notes": ["The relaxed crystal is itself among the listed phases, one from the Materials Project, and the Materials Project or the COD lists a sample in its space group.", "No lower state came from starting with parallel or opposed spins. The first, coarse run had moments, which died in the relaxation."]}, "run_times": {"relaxation_and_ground_state": ["r²SCAN single point, 4 runs (18 atoms): from 11 s (150 k-points, light settings) to 22 s (288 k-points) on 4 vCPUs (AMD EPYC), summing to 65 s.", "r²SCAN single point, 9 runs (spin-polarised, light settings): from 7 s (18 atoms, 150 k-points) to 59 s (36 atoms, 108 k-points) on 16 vCPUs, summing to 4.1 min.", "r²SCAN relaxation, 2 runs (18 atoms, 150 k-points, spin-polarised, 5 steps): 22 to 44 s each on 16 vCPUs.", "r²SCAN single point with band energies (18 atoms, 175 k-points, bands at 78 k-points): 12 s on 16 vCPUs (AMD EPYC).", "Together these used 91 vCPU-minutes."]}}